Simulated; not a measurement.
{"formula": "NdP3O9·3H2O", "space_group": "P-6", "property": "effective masses", "method": {"name": "r²SCAN without spin–orbit coupling or phonons, as the bare bands' conductivity masses, averaged over each edge's carriers at 300 K", "program": "Our DFT code and BoltzTraP2 26.3.1"}, "notes": ["A carrier's mass is the harmonic mean over directions.", "The distance to the next band is the least at one k-point, among the states within 0.1 eV of the edge.", "Real 4f levels, which are left out, can lie within the gap, and then take the place of a band edge.", "The remaining notes are on the crystal's structure and ground state.", "Nd is calculated as trivalent, with its 4f electrons held in the core, so their moment and levels are left out. Its PAW file is pslibrary's, regenerated with an added f projector that was set by agreement with VASP.", "The gap in r²SCAN is usually too narrow, but the 4f levels that are left out, above all Pr's and Tb's, can really lie inside a wide gap, and make the real one narrower still."], "caution": "Some of these results are doubtful; see the notes after them.", "structure": {"cell": {"a": 6.657, "c": 6.105}, "sites": [["Nd", "1a", 0, 0, 0], ["H", "6l", 0.0402, 0.4909, 0.1249], ["P", "3k", 0.3848, 0.2772, 0.5], ["O", "3j", 0.0324, 0.3977, 0], ["O", "3k", 0.4764, 0.0964, 0.5], ["O", "6l", 0.2653, 0.2595, 0.2894]], "relaxed_in": "r²SCAN", "starting_structure": "a calculated one from the Materials Project"}, "values": {"electron_mass_mₑ": 0.54, "electron_masses_by_direction_mₑ": {"in the ab plane": 0.53, "along c": 0.56}, "electron_density_of_states_mass_mₑ": 0.53, "effective_density_of_conduction_states_at_300_K_per_cm3": 9.7e+18, "conduction_bottom_at": "Γ", "distance_to_the_next_conduction_band_eV": 1.33, "hole_mass_mₑ": 14, "hole_masses_by_direction_mₑ": {"in the ab plane": 14, "along c": 14}, "hole_density_of_states_mass_mₑ": 21, "effective_density_of_valence_states_at_300_K_per_cm3": 2.3e+21, "valence_top_at": "L", "distance_to_the_next_valence_band_eV": 0.09}, "ground_state": {"method": "r²SCAN", "program": "our DFT code", "energy_above_hull_meV_per_atom": 32, "magnetic_order_without_4f_moments": "none"}, "notes_on_the_results": {"notes": ["HSE06 puts the valence top at M, so the holes' masses may differ from these."], "on_the_method": {"known_error": "We have no test on bands as narrow as its holes', whose masses depend strongly on the functional, and whose real carriers often hop as small polarons."}}, "run_times": {"this_property": ["Our DFT code, r²SCAN single point with band energies, 5 runs (22 atoms, 4×4×4 k-mesh): from 10 s (bands at 36 k-points) to 22 s (bands at 320 k-points) on 16 vCPUs (AMD EPYC), summing to 74 s.", "Our DFT code, r²SCAN single point with band energies (22 atoms, 4×4×4 k-mesh, bands at 1 k-point): 12 s on 4 vCPUs (AMD EPYC).", "BoltzTraP2, band interpolation and Boltzmann transport (22 atoms, 5 bands, 239 irreducible k-points): 4 s on 4 vCPUs (Intel Xeon).", "Together these used 21 vCPU-minutes."]}}